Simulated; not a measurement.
{"material": "amorphous SiO₂/largely crystalline HfO₂ with an oxide layer of 75% P and 25% Dy", "family": "dipole layers between amorphous silica and largely crystalline hafnia", "design": {"dopant": "Dy", "codopant": "P", "share": 75}, "added_cations_1e14_per_cm2": {"Dy": 1.81, "P": 5.44}, "method": "Learned potentials made this structure. NEP89 quenched the two films, and PET-MAD relaxed them, and then, with every mass set to 25 u, melted the middle of the stack at 5000 K, held it at 3200 K for 4.5 ps, cooled it to 1400 K in 9 ps and then to 100 K, and relaxed it. r²SCAN in our DFT code at 500 eV (PAW, Γ point, dipole correction) then relaxed it for up to 12 steps, towards 0.12 eV/Å. Atoms tagged 0 stayed where the potentials put them, and those tagged 2 moved as one body. The undoped stacks' and crystalline oxides' values were calculated beforehand in our DFT code, with the same PAW files. A threshold shift is the vacuum step of a blank, which is the same stack with a layer of HfO₂, less this stack's. The learned potential is poor for open 4f shells, so it melted Y in place of Dy, and only the DFT relaxation tells the two apart. There Dy is trivalent, with its 4f electrons held in the core, so their levels are left out of the gap. In trials with P alone, no chain of bonds joined the silica to the hafnia in 3 of 16 cells. The shift of such a cell is that of two separate faces with the oxide between them, and not of a bonded gate stack.", "check_against_measurements": "This method missed its check: for six elements, differences between mean shifts were 0.32 V off, where 0.25 was allowed and predicting no change gives 0.44. That supports a large change's direction, and not its size. The other quantities are unchecked. Measured with Dy alone, in other stacks: about −0.25 V from a 1 nm cap, of which an unknown share reached the interface (Van Elshocht et al., Journal of Vacuum Science and Technology B 27, 209, 2009). No measured shift was compared for P.", "limits": "There is no silicon channel, gate metal or fixed charge, and the layer was put at the interface by hand. The potentials have no explicit long-range electrostatics. PET-MAD's energies favour large dipoles more than r²SCAN's do, so it probably exaggerates differences between layers. The slab's free faces can set its gap. The melt's height is fixed by an assumed volume for each oxide, which the added thickness mostly repeats.", "note": "This is one small glass. Its step scatters from glass to glass by 0.6 to 1.2 V, depending on the layer, so only the mean of many is a prediction. A state's shares are as our DFT code divides it among the atoms, and another division would give other shares.", "caution": "Some of these results are doubtful; see the notes after them.", "zero_of_the_shifts": "The blank only adds HfO₂ to HfO₂, which should shift nothing, yet its vacuum step lies 0.26 ± 0.05 V from that of the stack with no layer, for an unknown cause. So the zero of these shifts is unsure by about that much, and those from the blank were mostly more negative than the measured ones.", "threshold_shift_of_all_cells_V": {"mean": -0.463, "standard_error": 0.103, "cells": 126, "mean_from_the_stack_with_no_layer": -0.189}, "r2SCAN": {"vacuum_step_hafnia_less_silica_eV": -0.106, "slab_gap_eV": 4.088, "highest_filled_state_shares": {"O": 0.95, "Si": 0.0, "Hf": 0.05, "P": 0.0, "Dy": 0.0}, "lowest_empty_state_shares": {"O": 0.68, "Si": 0.26, "Hf": 0.01, "P": 0.05, "Dy": 0.01}, "threshold_shift_V": -1.246, "largest_force_left_eV_per_angstrom": 0.082, "dopants": {"Dy": {"effective_coordination_number": 5.12, "oxygen_bond_angstrom": 2.251, "share_of_its_oxygens_on_Si": 0.3, "share_of_its_oxygens_on_Hf": 0.4}, "P": {"effective_coordination_number": 3.82, "oxygen_bond_angstrom": 1.534, "share_of_its_oxygens_on_Si": 0.25, "share_of_its_oxygens_on_Hf": 0.58}}, "Si_O_Si_bridges": 45, "oxygens_on_one_Si": 7, "O_O_bonds": 0}, "structure_from_the_learned_potentials": {"cell_angstrom": [10.5, 10.5, 30.0], "elements": "O O O O Si O O Si O Si O Si O O O O O Si Si O O Si Si Si O Si O O O Si O O O Si Si O O O Si O Si O O Si O Si O O Si O O O O O Si O O O O O O Si O Si Si O O O Si O O Si O O Hf O O O O O Hf O Hf Hf O O O Hf Hf O Hf Hf O O Hf Hf O O O O O O O O O Hf O O Hf Hf O O O O O O O Hf O O O Hf Hf Hf O Hf Hf O O O Hf O O O Hf O O O Hf O Hf O Hf O O O O P O O O O Dy O O O O P P O O O O O O P P Dy P O", "tags": "11101010110011101010101001111111010100000111000000000001100111001111000111221212221211212222211111112212122121221211212111211122221221122111212211111111111111111111111111", "positions_angstrom": [[3.679, 6.78, 13.645], [7.916, 8.367, 9.747], [7.221, 5.642, 15.412], [5.884, 2.443, 5.59], [0.867, 3.747, 14.348], [0.564, 1.267, 5.505], [6.15, 2.348, 11.775], [8.22, 1.629, 8.39], [8.72, 5.939, 9.397], [3.967, 5.201, 10.391], [4.979, 0.571, 7.355], [3.121, 4.092, 7.773], [5.399, 0.952, 9.888], [0.864, 9.519, 9.746], [9.263, 5.94, 17.304], [8.508, 2.124, 5.35], [9.552, 9.858, 11.336], [9.2, 8.319, 5.967], [1.645, 8.34, 9.072], [8.0, 7.351, 5.361], [8.236, 2.061, 9.965], [5.835, 0.018, 8.608], [8.454, 8.627, 11.259], [1.862, 1.843, 8.867], [3.276, 1.653, 5.721], [4.496, 7.79, 9.125], [8.561, 2.015, 12.674], [3.068, 5.043, 9.082], [10.444, 5.096, 11.238], [1.099, 6.173, 11.119], [7.957, 4.33, 11.383], [1.082, 6.951, 9.756], [7.012, 6.582, 7.638], [8.875, 5.584, 10.972], [3.934, 6.487, 6.26], [3.146, 8.49, 9.641], [9.583, 1.3, 7.587], [5.411, 6.386, 5.565], [4.66, 1.943, 6.54], [0.157, 7.94, 5.318], [6.974, 6.236, 6.037], [9.87, 3.957, 14.805], [3.143, 2.02, 9.853], [7.766, 2.644, 11.451], [1.915, 0.639, 7.776], [9.534, 1.0, 5.983], [1.792, 3.168, 7.905], [2.84, 7.321, 5.4], [8.152, 7.243, 8.598], [7.395, 0.229, 8.202], [2.162, 9.77, 5.514], [4.149, 7.168, 7.701], [7.429, 4.682, 5.718], [3.195, 5.057, 6.485], [1.643, 8.293, 5.898], [3.792, 1.769, 12.27], [4.829, 6.569, 10.209], [9.048, 9.944, 5.716], [7.467, 2.858, 7.632], [4.675, 3.848, 10.742], [2.647, 5.465, 11.568], [4.614, 2.128, 10.784], [4.41, 3.12, 7.629], [1.981, 0.748, 6.13], [2.281, 1.512, 12.874], [0.595, 1.504, 9.906], [5.576, 8.954, 8.929], [1.388, 2.88, 13.055], [7.337, 3.072, 6.024], [9.196, 7.953, 7.57], [1.437, 8.235, 7.494], [0.418, 0.133, 10.809], [4.441, 3.71, 18.251], [0.457, 8.401, 21.118], [2.257, 0.445, 24.254], [0.504, 6.843, 24.678], [7.569, 3.538, 20.872], [2.26, 9.692, 22.67], [9.314, 1.646, 17.037], [5.758, 9.699, 22.666], [9.256, 0.446, 24.252], [5.757, 7.172, 22.867], [9.35, 4.409, 20.484], [5.757, 0.449, 24.251], [5.767, 6.033, 19.95], [0.752, 5.529, 19.725], [5.757, 1.922, 22.861], [6.163, 7.188, 16.032], [7.508, 8.286, 23.15], [7.508, 4.403, 24.623], [5.756, 5.698, 24.255], [0.508, 3.031, 23.152], [4.008, 4.402, 24.627], [0.466, 3.295, 21.132], [7.751, 1.9, 18.496], [9.361, 9.387, 20.374], [4.584, 6.237, 16.538], [0.698, 10.354, 19.539], [1.634, 3.016, 15.653], [9.575, 3.119, 19.012], [0.507, 4.401, 24.624], [9.258, 7.167, 22.858], [4.24, 3.605, 15.138], [7.51, 6.846, 24.677], [7.574, 8.485, 20.978], [7.508, 3.035, 23.15], [2.257, 7.164, 22.864], [8.422, 9.541, 14.352], [4.006, 8.284, 23.154], [2.216, 9.235, 20.465], [7.507, 9.653, 24.625], [0.505, 9.651, 24.621], [5.441, 9.082, 16.451], [2.257, 1.914, 22.863], [7.218, 3.86, 18.019], [3.962, 8.246, 21.03], [4.005, 6.844, 24.682], [5.859, 4.091, 19.862], [9.258, 1.917, 22.863], [6.926, 0.368, 17.365], [3.285, 0.352, 20.235], [3.968, 1.743, 19.122], [4.006, 3.035, 23.152], [3.643, 4.582, 16.7], [2.002, 2.641, 19.051], [8.248, 4.297, 16.245], [2.256, 5.695, 24.256], [5.756, 4.45, 22.668], [4.006, 1.594, 24.678], [4.008, 9.652, 24.627], [2.218, 4.052, 20.548], [7.506, 1.596, 24.676], [9.254, 9.695, 22.667], [8.864, 0.693, 19.652], [5.776, 7.93, 20.297], [9.258, 4.444, 22.666], [0.507, 1.592, 24.682], [9.328, 8.162, 18.706], [0.271, 1.522, 18.532], [7.196, 7.258, 17.84], [9.257, 5.697, 24.25], [5.58, 9.367, 18.91], [0.508, 8.28, 23.149], [2.259, 4.443, 22.671], [8.857, 7.076, 11.727], [8.494, 6.052, 19.674], [6.28, 0.188, 13.967], [2.442, 6.191, 13.19], [7.204, 9.161, 12.16], [6.332, 8.112, 14.202], [7.254, 2.793, 15.283], [0.36, 0.999, 14.783], [8.696, 1.222, 14.747], [1.699, 0.904, 16.945], [1.423, 0.39, 12.085], [2.737, 1.081, 14.468], [4.071, 3.25, 20.859], [5.604, 10.1, 17.548], [7.041, 9.372, 13.733], [1.948, 5.637, 17.481], [3.103, 5.673, 19.702], [1.747, 5.174, 14.114], [1.289, 7.044, 12.54], [4.443, 0.613, 17.497], [5.949, 1.931, 19.475], [8.613, 6.842, 18.349], [1.903, 6.246, 18.893], [5.502, 2.286, 14.066], [1.592, 1.405, 15.538], [1.949, 7.758, 18.939]]}, "structure_after_r2SCAN": {"cell_angstrom": [10.5, 10.5, 30.0], "elements": "O O O O Si O O Si O Si O Si O O O O O Si Si O O Si Si Si O Si O O O Si O O O Si Si O O O Si O Si O O Si O Si O O Si O O O O O Si O O O O O O Si O Si Si O O O Si O O Si O O Hf O O O O O Hf O Hf Hf O O O Hf Hf O Hf Hf O O Hf Hf O O O O O O O O O Hf O O Hf Hf O O O O O O O Hf O O O Hf Hf Hf O Hf Hf O O O Hf O O O Hf O O O Hf O Hf O Hf O O O O P O O O O Dy O O O O P P O O O O O O P P Dy P O", "tags": "11101010110011101010101001111111010100000111000000000001100111001111000111221212221211212222211111112212122121221211212111211122221221122111212211111111111111111111111111", "positions_angstrom": [[3.718, 6.758, 13.606], [7.961, 8.388, 9.698], [7.282, 5.486, 14.89], [5.884, 2.443, 5.59], [0.978, 3.583, 14.086], [0.564, 1.267, 5.505], [6.222, 2.37, 11.726], [8.22, 1.629, 8.39], [8.707, 5.928, 9.392], [4.004, 5.206, 10.35], [4.979, 0.571, 7.355], [3.121, 4.092, 7.773], [5.438, 0.965, 9.86], [0.772, 9.524, 9.6], [9.369, 5.98, 16.651], [8.508, 2.124, 5.35], [9.622, 9.82, 11.344], [9.2, 8.319, 5.967], [1.638, 8.342, 9.061], [8.0, 7.351, 5.361], [8.283, 2.065, 9.941], [5.835, 0.018, 8.608], [8.512, 8.617, 11.2], [1.862, 1.843, 8.867], [3.276, 1.653, 5.721], [4.486, 7.806, 9.123], [8.638, 1.873, 12.602], [3.079, 5.058, 9.06], [10.488, 5.074, 11.182], [1.138, 6.156, 11.102], [8.04, 4.296, 11.407], [1.09, 6.965, 9.761], [7.012, 6.582, 7.638], [8.914, 5.563, 10.961], [3.934, 6.487, 6.26], [3.134, 8.516, 9.632], [9.583, 1.3, 7.587], [5.411, 6.386, 5.565], [4.66, 1.943, 6.54], [0.157, 7.94, 5.318], [6.974, 6.236, 6.037], [9.984, 3.905, 14.438], [3.165, 2.03, 9.818], [7.845, 2.61, 11.448], [1.915, 0.639, 7.776], [9.534, 1.0, 5.983], [1.792, 3.168, 7.905], [2.84, 7.321, 5.4], [8.152, 7.243, 8.598], [7.395, 0.229, 8.202], [2.162, 9.77, 5.514], [4.149, 7.168, 7.701], [7.429, 4.682, 5.718], [3.195, 5.057, 6.485], [1.643, 8.293, 5.898], [3.926, 1.697, 12.149], [4.846, 6.586, 10.185], [9.048, 9.944, 5.716], [7.467, 2.858, 7.632], [4.737, 3.856, 10.648], [2.7, 5.461, 11.5], [4.687, 2.152, 10.723], [4.41, 3.12, 7.629], [1.981, 0.748, 6.13], [2.409, 1.386, 12.65], [0.593, 1.512, 9.89], [5.574, 8.958, 8.923], [1.502, 2.745, 12.782], [7.337, 3.072, 6.024], [9.196, 7.953, 7.57], [1.437, 8.235, 7.494], [0.44, 0.101, 10.733], [4.884, 3.555, 17.706], [0.79, 8.176, 20.39], [2.621, 0.197, 23.513], [0.868, 6.595, 23.938], [7.99, 3.29, 20.165], [2.624, 9.443, 21.929], [9.676, 1.372, 16.65], [6.122, 9.451, 21.926], [9.62, 0.198, 23.511], [6.121, 6.924, 22.126], [9.704, 4.327, 19.803], [6.121, 0.2, 23.51], [6.021, 5.869, 19.387], [1.047, 5.465, 19.167], [6.121, 1.674, 22.12], [6.266, 7.019, 15.561], [7.872, 8.037, 22.409], [7.872, 4.155, 23.883], [6.121, 5.45, 23.514], [0.872, 2.783, 22.411], [4.372, 4.154, 23.886], [0.827, 3.026, 20.323], [8.109, 1.843, 18.042], [9.713, 9.298, 19.762], [4.721, 6.16, 16.232], [0.987, 10.263, 19.076], [1.605, 2.732, 15.37], [9.905, 3.165, 18.243], [0.871, 4.153, 23.883], [9.622, 6.919, 22.117], [4.241, 3.554, 14.823], [7.874, 6.597, 23.936], [7.92, 8.307, 20.274], [7.872, 2.787, 22.409], [2.621, 6.916, 22.123], [8.293, 9.202, 14.191], [4.37, 8.035, 22.413], [2.56, 9.072, 19.785], [7.871, 9.405, 23.884], [0.87, 9.403, 23.88], [5.787, 8.964, 15.962], [2.621, 1.666, 22.122], [7.513, 3.819, 17.589], [4.309, 8.067, 20.272], [4.369, 6.596, 23.941], [6.196, 3.953, 19.343], [9.622, 1.669, 22.122], [7.37, 0.263, 16.758], [3.548, 0.22, 19.467], [4.354, 1.609, 18.436], [4.37, 2.786, 22.411], [3.766, 4.503, 16.425], [2.427, 2.629, 18.263], [8.405, 4.24, 15.775], [2.621, 5.446, 23.515], [6.12, 4.202, 21.928], [4.37, 1.346, 23.937], [4.372, 9.404, 23.886], [2.563, 3.932, 19.831], [7.87, 1.348, 23.935], [9.619, 9.447, 21.926], [9.225, 0.701, 19.23], [6.148, 7.801, 19.531], [9.622, 4.196, 21.925], [0.871, 1.344, 23.941], [9.561, 8.14, 18.036], [0.609, 1.474, 18.123], [7.322, 7.207, 17.441], [9.621, 5.449, 23.509], [5.893, 9.467, 18.354], [0.872, 8.032, 22.408], [2.623, 4.195, 21.93], [8.895, 7.07, 11.692], [8.824, 5.992, 19.08], [6.266, 0.048, 13.789], [2.505, 6.136, 13.151], [7.193, 9.206, 11.926], [6.168, 7.919, 13.704], [7.419, 2.603, 15.08], [0.446, 0.676, 14.419], [8.745, 0.865, 14.651], [1.874, 0.594, 16.579], [1.608, 0.23, 11.866], [2.837, 0.899, 14.2], [4.362, 3.072, 20.202], [6.003, 10.074, 16.948], [6.941, 9.213, 13.485], [1.918, 5.562, 16.759], [3.363, 5.463, 18.71], [1.876, 5.002, 13.951], [1.326, 6.981, 12.537], [4.904, 0.645, 16.712], [6.286, 1.743, 18.913], [8.817, 6.827, 17.781], [2.063, 6.151, 18.163], [5.588, 2.154, 13.983], [1.636, 1.131, 15.207], [2.206, 7.647, 18.224]]}, "notes_on_the_results": {"known_limit": "Where our DFT code holds a lanthanide's 4f shell in the core, it uses pslibrary's PAW files with an added f projector. That projector was set by agreement with VASP, so a repeat in VASP isn't wholly independent. "}, "run_times": ["melt and quench of 2 cells with the learned potential PET-MAD, 64 runs (170 atoms): 3,767 to 6,128 s each on 4 vCPUs (AMD EPYC).", "r²SCAN relaxation in our DFT code, 128 runs (170 atoms): 126 to 942 s each on 16 vCPUs (AMD EPYC, Intel Xeon).", "HSE06 single point in our DFT code, 4 runs (170 atoms): 458 to 932 s each on 16 vCPUs (AMD EPYC, Intel Xeon)."]}